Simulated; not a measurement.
{"property": "binding energies and charge levels of a defect pair", "host": "orthorhombic Si₂N₂O", "formula": "Si2N2O", "space_group": "Cmc2_1", "defect": "B on a site of Si next to B on a site of Si", "symbol": "B_Si–B_Si", "method": "The defects' values and the gaps are calculated by DFT, and not measured. The main ones are the hybrid HSE06's, with PBE0's and r²SCAN's beside them where those were obtained. The program is the DFT code, a plane-wave PAW code, at 420 eV, with one mean-value k-point in each supercell. In every functional the cell is held at r²SCAN's lattice, and the host's sites and the distances between them are r²SCAN's. At each charge r²SCAN relaxed many starts in the small cell (sites, bonds made or broken, spins and random moves), and the best of those in the main cell. HSE06 then relaxed the best few at the charges that might be stable, with further starts where a carrier might settle on one atom. PBE0, whose gap is wider, relaxed HSE06's lowest states again. Charged cells have Kumagai and Oba's correction (Phys. Rev. B 89, 195205), by our own code, with the static permittivity. Band edges are the perfect crystal's in the same functional, a hybrid's from a coarse mesh plus r²SCAN's change to a fine one, and they aren't shifted to the measured gap. As a check of the size, r²SCAN's lowest structures were relaxed again in the large cell. There is no spin–orbit coupling, dispersion term or vibrational energy. Each run's spin is collinear and fixed. Open shells with no net spin were tried only on dangling bonds in a covalent crystal, or where some moments had turned over by themselves. Holes on separate anions were mostly tried only with parallel spins, so their net spin is undecided.", "known_error": "Against 60 measured levels of pairs, most of them in Si and none a deep one in an oxide, this method's HSE06 missed by 0.09 eV on average and by at most 0.42, so close levels or spins may be in the wrong order, and 14 of the 60 came out metastable or at or beyond a band's edge. Against 18 measured binding energies HSE06 missed by 0.21 eV on average and by at most 0.74, nearly always binding too strongly. Other functionals' values weren't checked against measurements. Levels in wide-gap oxides and nitrides are probably less sure, since they move with the share of exact exchange. The large cell moved about 95% of r²SCAN's levels and bindings by 0.09 eV or less, though it tends to move a layered host's further. Searching 61 defects again, with three times the random moves, found a lower state in HSE06 for 5 of them, by 0.2 to 0.5 eV, and at 7 of 183 stable charges.", "definitions": "The two parts are nearest neighbours of their kinds of site, and an interstitial lies beside its partner or on an atom beside it. A binding energy is the separate parts' energy less the pair's, so it's positive where they attract. At a fixed charge the parts share it in the cheapest way that their counted states allow, which may leave a hole (h⁺) or an electron (e⁻) to the crystal. At a given Fermi level each has its own stable charge, and electrons come and go at that level. A neutral defect is the lowest of its neutral state and its charged ones with their carriers given to the crystal, at the band's edge or self-trapped. Each charge has the lowest sites, shape and spin that were found for it, so a level may join states on unlike sites. Levels are thermodynamic. Stable charges, structures and unlabelled values are HSE06's. A level at or just beyond an edge is of a localised state, and may lie inside the real gap, above all where HSE06's is too narrow. Another functional's values are for the same charges, from its own valence band, and may lie outside its own gap. They're left out where no such state was obtained in it, or its lowest isn't counted. A state isn't counted if a carrier has over 30% of its weight spread on the far half of the atoms, so shallow, hydrogen-like levels are missing, and such a donor or acceptor shows as charged across the gap. Nor is one in which the host breaks down at an extreme charge, by joining its anions with more holes than the parts bring or by further atoms leaving their sites, though most that have a milder charge's shape do count, as do most pairs with v_O at +2. Such states weren't searched in full. A state's energy is its cell's less the perfect cell's, with its electrons exchanged at the valence band's top and no reservoir for its atoms. Its nearest atoms are in Å from its middle. An atom's moment is the spin in its share of the cell, which can be a neighbour's dangling bond's. A small v is a vacancy.", "notes_with_values_in_HSE06_unless_they_name_another_method": ["Some of these results are doubtful; see the notes after them."], "band_gap_eV": {"HSE06": 6.61, "PBE0": 7.36, "r2SCAN": 5.61}, "binding_energies": {"at_fixed_charge": [{"reaction": "B_Si(0) + B_Si(+1) → B_Si–B_Si(+1)", "binding_eV": {"HSE06": 2.06, "PBE0": 2.07, "r2SCAN": 1.42, "r2SCAN_in_the_large_cell": 1.41}}, {"reaction": "B_Si(0) + B_Si(0) → B_Si–B_Si(0)", "binding_eV": {"HSE06": 1.26, "PBE0": 1.26, "r2SCAN": 0.79, "r2SCAN_in_the_large_cell": 0.79}}, {"reaction": "B_Si(-1) + B_Si(0) → B_Si–B_Si(-1)", "binding_eV": {"HSE06": 0.57, "PBE0": 0.58, "r2SCAN": 0.48, "r2SCAN_in_the_large_cell": 0.48}}, {"reaction": "B_Si(-1) + B_Si(-1) → B_Si–B_Si(-2)", "binding_eV": {"HSE06": -0.87, "PBE0": -0.87, "r2SCAN": -0.86, "r2SCAN_in_the_large_cell": -0.86}}], "by_fermi_level_in_HSE06": [{"fermi_level": "the valence band's top", "reaction": "B_Si(+1) + B_Si(+1) + e⁻ → B_Si–B_Si(+1)", "binding_eV": {"HSE06": 1.79}}, {"fermi_level": "mid-gap", "reaction": "B_Si(-1) + B_Si(-1) → B_Si–B_Si(-2)", "binding_eV": {"HSE06": -0.87}}, {"fermi_level": "the conduction band's bottom", "reaction": "B_Si(-1) + B_Si(-1) → B_Si–B_Si(-2)", "binding_eV": {"HSE06": -0.87}}], "between_neutral_defects_in_HSE06": {"binding_eV": {"HSE06": 1.26}, "with_their_carriers_in_the_crystal": []}}, "stable_charges_in_HSE06": [1, 0, -1, -2], "charge_transition_levels": [{"transition": "(+1/0)", "above_valence_band_eV": {"HSE06": 1.08, "PBE0": 1.46, "r2SCAN": 0.45, "r2SCAN_in_the_large_cell": 0.43}, "below_conduction_band_in_HSE06_eV": 5.53}, {"transition": "(0/-1)", "above_valence_band_eV": {"HSE06": 1.77, "PBE0": 2.15, "r2SCAN": 0.92, "r2SCAN_in_the_large_cell": 0.91}, "below_conduction_band_in_HSE06_eV": 4.84}, {"transition": "(-1/-2)", "above_valence_band_eV": {"HSE06": 2.53, "PBE0": 2.92, "r2SCAN": 1.93, "r2SCAN_in_the_large_cell": 1.94}, "below_conduction_band_in_HSE06_eV": 4.07}], "parts_alone": {"B_Si": {"stable_charges_in_HSE06": [1, 0, -1], "charge_transition_levels": [{"transition": "(+1/0)", "above_valence_band_eV": {"HSE06": 0.27, "PBE0": 0.65, "r2SCAN": -0.18, "r2SCAN_in_the_large_cell": -0.19}, "below_conduction_band_in_HSE06_eV": 6.33}, {"transition": "(0/-1)", "above_valence_band_eV": {"HSE06": 1.09, "PBE0": 1.47, "r2SCAN": 0.6, "r2SCAN_in_the_large_cell": 0.6}, "below_conduction_band_in_HSE06_eV": 5.52}]}}, "states": [{"method": "HSE06", "charge": 2, "stable_for_fermi_levels_eV": null, "net_spin_μB": 2, "structure": "One N lies between the sites, with 1 N at 1.38 Å, 1 B at 1.54 Å and 1 Si at 1.90 Å. One B lies 0.46 Å from a 4-fold site of Si, with 1 O at 1.34 Å and 2 N at 1.44 to 1.54 Å. One B lies 0.55 Å from a 4-fold site of Si, with 1 O at 1.34 Å and 2 N at 1.45 to 1.54 Å. A 3-fold site of N is empty, 1.19 Å from the N, 1.94 Å from the B and 2.27 Å from the B. Its largest moments, in μB, are 0.70 on N, 0.55 on N, 0.32 on N and 0.12 on N.", "energy_eV": {"HSE06": 966.113}, "of_which_Kumagai_Oba_correction_eV": 0.77}, {"method": "HSE06", "charge": 1, "stable_for_fermi_levels_eV": [0.0, 1.08], "net_spin_μB": 1, "structure": "One N lies between the sites, with 1 N at 1.38 Å, 1 B at 1.54 Å and 1 Si at 1.91 Å. One B lies 0.47 Å from a 4-fold site of Si, with 1 O at 1.34 Å and 2 N at 1.43 to 1.54 Å. One B lies 0.51 Å from a 4-fold site of Si, with 1 O at 1.37 Å and 2 N at 1.48 to 1.50 Å. A 3-fold site of N is empty, 1.19 Å from the N, 1.94 Å from the B and 2.23 Å from the B. Its largest moments, in μB, are 0.57 on N and 0.30 on N.", "energy_eV": {"HSE06": 965.543}, "of_which_Kumagai_Oba_correction_eV": 0.153, "nearest_atoms": ["N -0.02 -1.10 0.58", "B 0.97 -0.98 -0.60", "B -0.74 2.00 -0.49", "O 2.23 -0.85 -0.15", "O -1.99 1.71 -0.03", "N 0.07 -2.46 0.72", "N 0.46 -1.22 -1.91", "N -0.28 1.53 -1.81", "N 0.19 2.79 0.38", "Si -0.54 -0.28 2.22"]}, {"method": "HSE06", "charge": 0, "stable_for_fermi_levels_eV": [1.08, 1.77], "net_spin_μB": 0, "structure": "One N lies between the sites, with 1 B at 1.48 Å, 1 N at 1.54 Å and 1 Si at 1.78 Å. One B lies on a 4-fold site of Si, with 1 O at 1.38 Å and 2 N at 1.48 to 1.50 Å. One B lies 0.50 Å from a 4-fold site of Si, with 1 O at 1.37 Å and 2 N at 1.47 to 1.50 Å. A 3-fold site of N is empty, 1.05 Å from the N, 1.86 Å from the B and 2.23 Å from the B.", "energy_eV": {"HSE06": 966.619}, "of_which_Kumagai_Oba_correction_eV": 0, "nearest_atoms": ["N -0.15 -0.97 0.50", "B 0.96 -1.10 -0.46", "B -0.67 2.00 -0.52", "O -1.93 1.73 -0.05", "O 2.28 -0.88 -0.09", "N -0.21 1.53 -1.84", "N 0.26 2.79 0.35", "N 0.55 -1.24 -1.90", "N 0.22 -2.46 0.59", "Si -0.49 -0.30 2.11"], "next_state_found": {"method": "HSE06", "higher_by_eV": {"HSE06": 0.77}, "net_spin_μB": 2, "structure": "One B lies on a 4-fold site of Si, with 1 O at 1.45 Å and 3 N at 1.57 to 1.71 Å. One B lies on a 4-fold site of Si, with 1 O at 1.45 Å and 3 N at 1.55 to 1.64 Å. Those two atoms are 3.04 Å apart. Its largest moments, in μB, are 0.86 on N and 0.77 on N."}}, {"method": "HSE06", "charge": -1, "stable_for_fermi_levels_eV": [1.77, 2.53], "net_spin_μB": 1, "structure": "One B lies on a 4-fold site of Si, with 1 O at 1.46 Å and 3 N at 1.55 to 1.68 Å. One B lies on a 4-fold site of Si, with 1 O at 1.47 Å and 3 N at 1.55 to 1.69 Å. Those two atoms are 3.04 Å apart. Its largest moments, in μB, are 0.85 on N.", "energy_eV": {"HSE06": 968.388}, "of_which_Kumagai_Oba_correction_eV": 0.354, "nearest_atoms": ["B 0.63 -1.38 0.00", "B -0.63 1.38 0.00", "O 2.04 -1.08 0.27", "O -2.07 1.51 0.28", "N -0.32 1.27 -1.52", "N 0.27 -1.48 -1.50", "N 0.20 -2.71 0.76", "N 0.18 2.53 0.74", "N -0.18 -0.08 0.70"], "next_state_found": {"method": "HSE06", "higher_by_eV": {"HSE06": 0.05}, "net_spin_μB": 1, "structure": "One B lies on a 4-fold site of Si, with 1 O at 1.46 Å and 3 N at 1.55 to 1.67 Å. One B lies on a 4-fold site of Si, with 1 O at 1.45 Å and 3 N at 1.56 to 1.68 Å. Those two atoms are 2.93 Å apart. Its largest moments, in μB, are 0.85 on N."}}, {"method": "HSE06", "charge": -2, "stable_for_fermi_levels_eV": [2.53, 6.61], "net_spin_μB": 0, "structure": "One B lies on a 4-fold site of Si, with 1 O at 1.50 Å and 3 N at 1.57 to 1.64 Å. One B lies on a 4-fold site of Si, with 1 O at 1.52 Å and 3 N at 1.57 to 1.64 Å. Those two atoms are 2.83 Å apart.", "energy_eV": {"HSE06": 970.921}, "of_which_Kumagai_Oba_correction_eV": 1.243, "nearest_atoms": ["B 0.59 -1.29 0.00", "B -0.59 1.29 0.00", "O 2.06 -1.09 0.22", "O -2.06 1.58 0.23", "N -0.31 1.26 -1.55", "N -0.21 -0.10 0.65", "N 0.28 -1.47 -1.54", "N 0.22 -2.72 0.72", "N 0.21 2.54 0.70"], "next_state_found": {"method": "HSE06", "higher_by_eV": {"HSE06": 0.03}, "net_spin_μB": 0, "structure": "One B lies on a 4-fold site of Si, with 1 O at 1.49 Å and 3 N at 1.57 to 1.66 Å. One B lies on a 4-fold site of Si, with 1 O at 1.49 Å and 3 N at 1.57 to 1.64 Å. Those two atoms are 2.74 Å apart."}}], "search": {"charges_tried": [-4, -3, -2, -1, 0, 1, 2], "r2SCAN_relaxations_in_the_small_cell": 415, "r2SCAN_relaxations_in_the_main_cell": 40, "HSE06_relaxations": 24}, "host_crystal": {"lattice": "relaxed in r²SCAN", "primitive_cell_Å": ["0.0000 0.0000 4.8561", "4.4422 2.7507 0.0000", "-4.4422 2.7507 0.0000"], "atoms_Å": ["Si -2.8714 3.5795 4.8557", "Si 2.8714 1.9219 2.4276", "Si 2.8714 3.5795 4.8557", "Si -2.8714 1.9219 2.4276", "O 0.0000 1.1598 0.2482", "O 0.0000 4.3416 2.6763", "N -2.5025 3.4336 3.1812", "N 2.5025 2.0679 0.7531", "N 2.5025 3.4336 3.1812", "N -2.5025 2.0679 0.7531"], "static_permittivity_in_r2SCAN_xx_yy_zz": [5.3, 6.1, 6.4], "supercells": {"small": {"atoms": 80, "nearest_image_Å": 10.4}, "main": {"atoms": 160, "nearest_image_Å": 13.5, "matrix": [[-2, 2, 1], [-2, -2, -1], [0, -2, 1]], "k_point": [0.23, 0.27, -0.25]}, "large": {"atoms": 320, "nearest_image_Å": 17.2}}}, "notes_on_the_results": {"notes_with_values_in_HSE06_unless_they_name_another_method": ["B_Si–B_Si(+1) has more of the host's atoms off their sites than at -2, so its further carriers may be held by the rearranged host as much as by the defect.", "B_Si–B_Si(0) has more of the host's atoms off their sites than at -2, so its further carriers may be held by the rearranged host as much as by the defect."]}, "run_times": ["search of many r²SCAN relaxations, four at a time, in the small cell, 8 runs (80 atoms): 672 to 1,468 s each on 16 vCPUs (AMD EPYC, Intel Xeon).", "r²SCAN relaxation, in the main cell, 41 runs: 28 to 392 s each on 8 vCPUs (AMD EPYC, Intel Xeon).", "HSE06 band edges, in the primitive cell (10 atoms): 25 s on 32 vCPUs (AMD EPYC).", "r²SCAN band edges, in the primitive cell, 2 runs (10 atoms): 5 to 22 s each on 32 vCPUs (AMD EPYC).", "HSE06 relaxation, in the main cell, 25 runs: 5 to 16 s each on one H100.", "r²SCAN relaxation, in the large cell, 5 runs: 4 to 8 s each on one H100.", "PBE0 relaxation, in the main cell, 5 runs: 5 to 8 s each on one H100.", "PBE0 band edges, in the primitive cell (10 atoms): 18 s on 32 vCPUs (AMD EPYC)."]}